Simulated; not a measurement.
{"formula": "Mn2CoAl3", "space_group": "P4/mmm", "property": "magnetic ground state among collinear orders", "method": {"name": "r²SCAN", "program": "dft", "known_error": "On metals of V to Ni other than oxides and halides in our tests, it told rightly whether a magnet has a net moment or is an antiferromagnet in 82 of 96, made strong magnets' net moments 14% too large on average, and gave moments to 13 of 22 that have no magnetic order. Its competing phases and elements may have used one too. Put on one zero, their energies agreed within 0.13 meV per atom in nine of ten, but about one magnetic run in fifty ended in another state."}, "notes": ["The moments are spins alone, and a site's is that within a sphere whose radius is about 0.4 of its atom's shortest bond.", "A label such as Al2 counts that element's sites, in the structure's order.", "r²SCAN puts the magnetic metals Cr, Fe and Co too low in energy beside many of their compounds, so one that has been made can seem unstable, most of all where that element is among its competing phases.", "r²SCAN can give a metal moments that are too large, or that the real one lacks, and can choose the wrong order.", "r²SCAN's large moments on Mn made several metals' volumes over 5% too large in our tests."], "caution": "Some of these results are doubtful; see the notes after them.", "values": {"magnetic_order": "antiferromagnetic", "kind_of_order_is_decided_in_this_method": true, "net_moment_μB_per_formula_unit": 0.0, "site_moments_μB": {"Mn": [3.11, -3.11], "Co": [0.45, -0.45], "Al2": [0.04, -0.04]}, "list_of_orders": [{"order": "the ground state's order (spins opposed in none of the Mn–Mn pairs at 2.78 Å, all at 3.57 Å and none at 6.36 Å)", "energy_meV_per_magnetic_atom": -8.2}, {"order": "parallel spins on Mn with Co opposed", "energy_meV_per_magnetic_atom": 0}, {"order": "spins opposed in none of the Mn–Mn pairs at 2.78 Å, all at 3.57 Å and all at 6.36 Å", "energy_meV_per_magnetic_atom": 14.4}, {"order": "spins opposed in none of the Mn–Mn pairs at 2.78 Å, none at 3.57 Å and all at 6.36 Å", "energy_meV_per_magnetic_atom": 21}, {"order": "spins opposed in all of the Mn–Mn pairs at 2.78 Å, none at 3.57 Å and none at 6.36 Å", "energy_meV_per_magnetic_atom": 79}]}, "structure": {"cell": {"a": 2.798, "c": 9.961}, "sites": [["Mn", "2g", 0, 0, 0.3206], ["Co", "1a", 0, 0, 0], ["Al", "1d", 0.5, 0.5, 0.5], ["Al", "2h", 0.5, 0.5, 0.1431]], "relaxed_in": "r²SCAN", "starting_structure": "a calculated one from the Alexandria database"}, "ground_state": {"method": "r²SCAN", "program": "dft", "energy_above_hull_meV_per_atom": 14}, "notes_on_the_results": {"notes": ["By their coarse meshes of k-points, the list's energies can be several meV off.", "Spins are parallel out to 2.80 Å, and opposed in all of the Mn–Mn pairs at 3.57 Å and in none at 3.96 Å. The spins form (001) layers 3.6 to 6.4 Å apart, two up and two down.", "This is the lowest state found from 13 collinear starts. The list's distances and energies, per Mn, are from rougher runs with fewer k-points, on the structure relaxed from parallel spins. With the two compared states relaxed and with the full k-points, this state lies 16.0 meV per Mn below the state whose large Mn spins are parallel. The list leaves out further states, from +201 up."]}}